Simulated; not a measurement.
{"subject": "Diffusion of one Fe adatom at a close-packed step of Ni(100)", "series": ["Adatoms at a close-packed step of Ni(100), in which the adatom changes", "Fe adatoms at a close-packed step of metals' fcc (100) faces, in which the substrate's metal changes"], "substrate": "The cell has Ni₈₀ and one adatom, in 10.05 × 11.51 Å at 84°, and is 23.3 Å high. It was cut from the fcc crystal (a = 3.554 Å in RPBE), with close-packed rows along x, and its lowest 40 atoms are held. The slab is the vicinal (9 1 1) face, whose straight steps have no kinks and lie only four or five rows apart. In RPBE the slab's moments of over 0.3 μB are all parallel. The clean slab was relaxed in each semilocal method, also from one random shake, which found nothing lower by over 0.02 eV. No other reconstruction was tried, whatever the real face does.", "method": {"RPBE": "Plane-wave PAW in the DFT code, with a cutoff of 420 eV (the middle of a smooth one), 3 × 3 k-points centred on Γ, Gaussian smearing of 0.15 eV extrapolated to zero, and a dipole correction. Spin is collinear, with a free moment. Each site and saddle is converged to 0.03 eV/Å on DFT's own forces, and each saddle's DFT curvature along its path is negative or nearly zero, unless a doubt says otherwise. Forces had an SCF tolerance of 1e-6 eV an atom, which is looser than the default. Each energy had the default, and the program's search for lower electronic states. In a magnetic slab that search keeps the order of the slab's moments.", "r²SCAN+rVV10": "Converged in the same way at its own lattice constant (-2.5%), with a cutoff of 510 eV. Its points began at RPBE's, and it had no search of its own for other sites or paths.", "search": "The learned potential PET-OMat-S v1.0.0, corrected to this case's 33 RPBE points, proposed the structures. From 18 unlike places it found 4 sites and traced 6 paths between sites, and 1 exchange with one surface atom, of which DFT followed the lowest if it came within about 0.6 eV of the hops. Every energy here is DFT's, but which sites a saddle joins, and the stability of each point in other directions, rest on that corrected potential.", "left_out": "The energies have no zero-point or thermal part, and no spin–orbit coupling. The cell is neutral, and the surface has no defects but those named."}, "known_errors": ["Against 5 measured barriers along steps, r²SCAN+rVV10's median error is 35% (0.27 eV), and against 10 measured Ehrlich–Schwoebel barriers it is 0.15 eV (120% of their mean size), with 0.68 eV the worst. PBEsol's are 39% and 136%, and RPBE's 30% and 98%. Always guessing the median measured value would err by 18% and 0.05 eV (44%), so both miss our marks. It was noticed afterwards that one measured descent probably counts from a trap at the step's brink. Counted so, r²SCAN+rVV10's median error falls to 0.10 eV (85%), which still misses. Real steps have kinks, at which descent can be easier. On flat faces, mostly of metals, r²SCAN+rVV10's barriers have a median error of 26% against 87 measurements, which misses our mark of 20%.", "Against 26 measured adsorption energies of metal atoms, nearly all on metals, r²SCAN+rVV10's median error is 26% (0.53 eV; always guessing the measured median gives 15%), and it binds too strongly in 21. That misses our mark of 10%.", "A harder search from other starts, begun on another potential, was made for 7 random cases of this sort (1 slower one had not ended, and may do worse). It changed none of 27 barriers by over 0.03 eV, and 1 more had a value in only one of the searches. Rearranged structures are only met by chance, and it met one over 0.1 eV below the usual search's lowest in none of those cases.", "In 4 random cases at steps, one more layer with a finer k-mesh and more vacuum changed barriers by a mean of 0.02 eV (4% of their mean size) and at most 0.05 eV, and adsorption energies by a mean of 0.01 eV (1% or less of their mean size) and at most 0.01 eV. It changed one case's Ehrlich–Schwoebel barriers by more, from +0.09 to -0.06 eV by a hop, and from -0.07 to -0.16 by exchange. Wider terraces weren't tried. "], "meanings": "An adsorption energy is from the clean slab and the free atom, and is negative where the atom binds. The terrace's hop runs along the step, between the first and second rows behind the edge's own. A barrier for descending counts from the lowest site at the brink, or from the terrace's if the brink has none. An Ehrlich–Schwoebel barrier is the descent's saddle less that of the terrace's hop. In an exchange the adatom takes the place of an atom of the edge, and pushes it out to the step's foot. Exchange on the terrace and along the foot isn't covered, though on some (100) faces it is the terrace's easier move.", "energies_eV": {"barrier for hopping on the terrace": {"RPBE": 0.726, "r²SCAN+rVV10": 0.717}, "barrier for hopping along the step's foot": {"RPBE": 0.411, "r²SCAN+rVV10": 0.469}, "barrier for descending by a hop": {"RPBE": 1.051, "r²SCAN+rVV10": 1.234}, "Ehrlich–Schwoebel barrier, by a hop": {"RPBE": 0.41, "r²SCAN+rVV10": 0.734}, "barrier for descending by exchange": {"RPBE": 0.713, "r²SCAN+rVV10": 0.793}, "Ehrlich–Schwoebel barrier, by exchange": {"RPBE": 0.072, "r²SCAN+rVV10": 0.293}, "energy at the step's foot, from the terrace": {"RPBE": -0.359, "r²SCAN+rVV10": -0.372}, "adsorption energy at the step's foot": {"RPBE": -4.227, "r²SCAN+rVV10": -4.903}}, "rates_per_second": {"about": "At 25, 100, 250 and 400 °C, for crossing one copy of that saddle from the site that its barrier counts from, by transition-state theory with no tunnelling or recrossing. Every method takes RPBE's prefactors, which treat the adatom alone, on a held slab, as a quantum harmonic oscillator. The prefactors haven't been checked against measurements, and an error of 0.1 eV in a barrier changes a rate 49-fold at 25 °C and 5.6-fold at 400 °C.", "hopping on the terrace": {"prefactor": "3.7e12, 3.7e12, 3.6e12, 3.6e12 (from vibrations of 4.2, 4.3 and 6.1 THz at the site, and 4.6 and 6.6 THz across the saddle)", "RPBE": "2.0e0, 5.7e2, 3.7e5, 1.3e7", "r²SCAN+rVV10": "2.8e0, 7.6e2, 4.5e5, 1.6e7"}, "hopping along the step's foot": {"prefactor": "4.3e12, 4.3e12, 4.2e12, 4.2e12 (from vibrations of 3.8, 4.3 and 6.0 THz at the site, and 3.6 and 6.5 THz across the saddle)", "RPBE": "4.8e5, 1.2e7, 4.7e8, 3.5e9", "r²SCAN+rVV10": "5.1e4, 2.0e6, 1.3e8, 1.3e9"}, "descending by a hop": {"prefactor": "3.7e12, 3.7e12, 3.7e12, 3.7e12 (from vibrations of 4.1, 4.2 and 6.1 THz at the site, and 4.3 and 6.5 THz across the saddle)", "RPBE": "6.4e-6, 2.4e-2, 2.8e2, 5.0e4", "r²SCAN+rVV10": "5.2e-9, 8.0e-5, 4.8e0, 2.1e3"}, "descending by exchange": {"prefactor": "3.7e12, 3.7e12, 3.6e12, 3.6e12 (assumed to be that for hopping on the terrace, so these rates may be tenfold off or more)", "RPBE": "3.3e0, 8.6e2, 4.9e5, 1.7e7", "r²SCAN+rVV10": "1.4e-1, 7.1e1, 8.4e4, 4.2e6"}}, "sites_and_saddles_in_RPBE": {"terrace site": {"nearest_neighbours_A": "4 Ni at 2.34", "distance_beyond_the_edge's_row_A": -3.71, "height_over_the_edge's_row_A": 1.59, "most_displaced_atom_of_the_slab": "Ni, by 0.06 Å", "adatom's_Bader_charge_e": 0.32, "adatom's_Hirshfeld_moment_muB_along_the_top_layer's": 3.28, "change_in_the_work_function_eV": -0.32, "atoms_around_the_adatom_A": "Fe 0.00 0.00 0.00; Ni 1.28 1.47 -1.29; Ni -1.28 1.47 -1.29; Ni 1.28 -1.04 -1.66; Ni -1.28 -1.04 -1.67; Ni 0.00 0.48 -3.20; Ni -2.51 0.48 -3.22; Ni 0.00 -2.00 -3.60; Ni 2.51 0.48 -3.22; Ni 0.00 2.97 -2.85"}, "saddle on the terrace": {"energy_over_the_terrace_site_eV": 0.726, "nearest_neighbours_A": "2 Ni at 2.20", "distance_beyond_the_edge's_row_A": -3.71, "height_over_the_edge's_row_A": 1.76, "most_displaced_atom_of_the_slab": "Ni, by 0.11 Å", "adatom's_Bader_charge_e": 0.34, "adatom's_Hirshfeld_moment_muB_along_the_top_layer's": 3.4, "change_in_the_work_function_eV": -0.4, "adatom's_rough_share_of_the_motion_along_the_path": 0.94, "atoms_around_the_adatom_A": "Fe 0.00 0.00 0.00; Ni 0.00 1.60 -1.52; Ni 0.00 -1.08 -1.92; Ni 2.48 1.47 -1.46; Ni -2.48 -0.98 -1.83; Ni -2.48 1.47 -1.46; Ni 2.48 -0.99 -1.83; Ni -1.26 0.51 -3.39; Ni 1.26 0.51 -3.39; Ni 0.00 3.98 -1.18; Ni 0.00 -3.48 -2.28"}, "site at the brink": {"energy_over_the_terrace_site_eV": 0.085, "nearest_neighbours_A": "2 Ni at 2.34, 2 Ni at 2.35", "distance_beyond_the_edge's_row_A": -1.22, "height_over_the_edge's_row_A": 1.58, "most_displaced_atom_of_the_slab": "Ni, by 0.06 Å", "adatom's_Bader_charge_e": 0.3, "adatom's_Hirshfeld_moment_muB_along_the_top_layer's": 3.27, "change_in_the_work_function_eV": -0.33, "atoms_around_the_adatom_A": "Fe 0.00 0.00 0.00; Ni -1.28 -1.03 -1.67; Ni 1.28 -1.03 -1.67; Ni 1.27 1.46 -1.34; Ni -1.27 1.46 -1.34; Ni 0.00 0.49 -3.21; Ni 0.00 3.02 -2.77; Ni 0.00 -1.99 -3.59; Ni -2.52 0.50 -3.23; Ni 2.52 0.50 -3.23"}, "saddle of the descent by a hop": {"energy_over_the_terrace_site_eV": 1.136, "nearest_neighbours_A": "2 Ni at 2.21", "distance_beyond_the_edge's_row_A": 0.64, "height_over_the_edge's_row_A": 1.68, "most_displaced_atom_of_the_slab": "Ni, by 0.07 Å", "adatom's_Bader_charge_e": 0.31, "adatom's_Hirshfeld_moment_muB_along_the_top_layer's": 3.48, "change_in_the_work_function_eV": -0.48, "adatom's_rough_share_of_the_motion_along_the_path": 0.97, "atoms_around_the_adatom_A": "Fe 0.00 0.00 0.00; Ni 1.32 -0.36 -1.74; Ni -1.32 -0.36 -1.74; Ni 0.00 1.21 -3.12; Ni 1.26 -2.81 -2.10; Ni -1.26 -2.81 -2.10; Ni 0.00 -1.32 -3.62; Ni -3.78 -0.36 -1.76; Ni 3.78 -0.36 -1.76"}, "saddle of the descent by exchange": {"energy_over_the_terrace_site_eV": 0.798, "nearest_neighbours_A": "1 Ni at 2.23, 1 Ni at 2.26, 1 Ni at 2.33, 1 Ni at 2.53", "distance_beyond_the_edge's_row_A": -0.88, "height_over_the_edge's_row_A": 1.1, "most_displaced_atom_of_the_slab": "Ni, by 1.09 Å, with its neighbours 1 Fe at 2.26, 1 Ni at 2.34, 1 Ni at 2.36, 1 Ni at 2.55 Å", "adatom's_Bader_charge_e": 0.33, "adatom's_Hirshfeld_moment_muB_along_the_top_layer's": 3.21, "change_in_the_work_function_eV": -0.19, "adatom's_rough_share_of_the_motion_along_the_path": 0.45, "atoms_around_the_adatom_A": "Fe 0.00 0.00 0.00; Ni -0.83 -1.60 -1.31; Ni -0.79 2.05 -0.53; Ni 1.82 1.13 -0.91; Ni 1.73 -1.38 -1.22; Ni 0.47 0.11 -2.70; Ni -1.98 0.10 -2.75; Ni -3.13 1.10 -0.91; Ni 0.54 2.61 -2.40; Ni -3.28 -1.39 -1.28; Ni 0.51 -2.40 -3.18; Ni 3.02 0.11 -2.78; Ni -2.01 2.63 -2.45"}, "site at the step's foot": {"energy_over_the_terrace_site_eV": -0.359, "nearest_neighbours_A": "2 Ni at 2.35, 2 Ni at 2.42, 1 Ni at 2.48", "distance_beyond_the_edge's_row_A": 2.52, "height_over_the_edge's_row_A": -0.06, "most_displaced_atom_of_the_slab": "Ni, by 0.06 Å", "adatom's_Bader_charge_e": 0.37, "adatom's_Hirshfeld_moment_muB_along_the_top_layer's": 3.26, "change_in_the_work_function_eV": -0.16, "atoms_around_the_adatom_A": "Fe 0.00 0.00 0.00; Ni 1.29 -0.93 -1.73; Ni -1.29 -0.93 -1.73; Ni 1.26 1.54 -1.37; Ni -1.26 1.54 -1.37; Ni 0.00 -2.46 -0.31; Ni 0.00 0.57 -3.31; Ni 2.51 -2.49 -0.31; Ni -2.51 -2.49 -0.30; Ni 0.00 -1.91 -3.73; Ni 2.51 0.56 -3.31; Ni -2.52 0.56 -3.31"}, "saddle along the step's foot": {"energy_over_the_terrace_site_eV": 0.053, "nearest_neighbours_A": "1 Ni at 2.24, 1 Ni at 2.45, 1 Ni at 2.46, 1 Ni at 2.47", "distance_beyond_the_edge's_row_A": 2.2, "height_over_the_edge's_row_A": 0.24, "most_displaced_atom_of_the_slab": "Ni, by 0.19 Å", "adatom's_Bader_charge_e": 0.37, "adatom's_Hirshfeld_moment_muB_along_the_top_layer's": 3.32, "change_in_the_work_function_eV": -0.18, "adatom's_rough_share_of_the_motion_along_the_path": 0.92, "atoms_around_the_adatom_A": "Fe 0.00 0.00 0.00; Ni -0.01 -0.61 -2.15; Ni -0.01 1.85 -1.61; Ni 1.24 -2.06 -0.54; Ni -1.25 -2.06 -0.54; Ni 2.50 -0.53 -1.94; Ni -2.52 -0.54 -1.95; Ni 2.49 1.91 -1.64; Ni -2.51 1.91 -1.65; Ni 1.26 0.94 -3.58; Ni -1.28 0.94 -3.58; Ni -0.01 -3.09 -2.43"}}, "clean_surface": {"work_function_eV": {"RPBE": 4.63, "r²SCAN+rVV10": 4.88}, "largest_Hirshfeld_moment_of_an_atom_muB": {"RPBE": 0.78, "r²SCAN+rVV10": 0.92}}, "free_atom": {"moment_muB": {"RPBE": 4.0, "r²SCAN+rVV10": 4.0}}, "run_times": ["r²SCAN+rVV10 relaxation of a bulk metal in the DFT code (1 atoms): 9 s on 8 vCPUs (AMD EPYC).", "r²SCAN+rVV10 relaxation of a clean slab (80 atoms): 1,338 s on 16 vCPUs (Intel Xeon).", "RPBE relaxation of a bulk metal in the DFT code (1 atoms): 8 s on 8 vCPUs (AMD EPYC).", "RPBE relaxation of a clean slab, 2 runs (80 atoms): 109 to 387 s each on 16 vCPUs (Intel Xeon 6975P-C).", "search for sites and paths on the learned potential PET-OMat-S v1.0.0 (81 atoms): 170 s on 8 vCPUs (Intel Xeon).", "RPBE single points that steer the search in the DFT code, 6 runs (81 atoms): 12 to 22 s each on one H100.", "search for sites and paths on the learned potential PET-OMat-S v1.0.0, corrected to the DFT points so far, 2 runs (81 atoms): 197 to 202 s each on 8 vCPUs (Intel Xeon).", "RPBE points that settle a minimum, and its search for lower states, in the DFT code, 3 runs (81 atoms): 32 to 44 s each on one H100.", "RPBE points that settle a saddle, and its search for lower states, in the DFT code, 4 runs (81 atoms): 39 to 76 s each on one H100.", "RPBE single point of a clean slab, with the search for lower states, in the DFT code (80 atoms): 491 s on 16 vCPUs (AMD EPYC 9755).", "RPBE states of a free atom in the DFT code (1 atoms): 76 s on 8 vCPUs (AMD EPYC).", "RPBE single points for the adatom's vibrations in the DFT code, 6 runs (81 atoms): 30 to 44 s each on one H100.", "r²SCAN+rVV10 single point of a clean slab, with the search for lower states, in the DFT code (80 atoms): 1,713 s on 16 vCPUs (Intel Xeon).", "r²SCAN+rVV10 states of a free atom in the DFT code (1 atoms): 74 s on 8 vCPUs (AMD EPYC).", "r²SCAN+rVV10 points that settle a minimum, and its search for lower states, in the DFT code, 3 runs (81 atoms): 42 to 72 s each on one H100.", "r²SCAN+rVV10 points that settle a saddle, and its search for lower states, in the DFT code, 4 runs (81 atoms): 57 to 68 s each on one H100."]}